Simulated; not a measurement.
{"material": "amorphous Hf₀.₉Al₀.₁O₁.₉₅ on monolayer WSe₂", "family": "amorphous insulators on monolayer channels", "design": {"channel": "WSe2", "host": "Hf", "guest": "Al", "share": 0.1, "nitrogen": 0}, "what": "one periodic stack of amorphous Hf₀.₉Al₀.₁O₁.₉₅ and monolayer WSe₂, with two interfaces", "formula": "Al4Hf36W12H8O82Se24", "method": "A stack is periodic, with one perfect trigonal prismatic sheet of 12 formula units between the two faces of a film of the insulator. The film was melted and quenched alone by the learned potential PET-MAD, with every mass set to 25 u, and four hydrogens on each face, which extra anions balance (two H₂O in an oxide). Restraints kept it within 21 Å, the anions apart, and each hydrogen on an anion near its face. That potential, with D3's dispersion, laid the sheet on the film and set the stack's height. Then r²SCAN+rVV10 relaxed its atoms for up to about eight steps at Γ, and r²SCAN at one other k-point lined up the sheet and the film's middle by the potentials at their atoms. The insulator's edges are medians over 6 cells of the glass alone, which PET-MAD quenched and r²SCAN relaxed. They are from PBE0 with 1/ε∞ of exact exchange, in one snapshot of PET-MAD's zero-point and 300 K vibrations. The sheet is cut from the 2H crystal, as r²SCAN+rVV10 relaxes that. Its edges are the free sheet's in HSE06, each moved as spin–orbit coupling moves r²SCAN's. The code is our DFT code, but for the crystal, the spin–orbit shifts and the glass's ε∞, which are VASP's.", "check_against_measurements": {"summary": "This method failed its check, against 20 barriers for holes by photoemission on MoS₂ and WS₂ of one or more layers. A change of insulator was 1.31 eV off (root mean square), where 0.5 was allowed and predicting no change gives 1.28. The values were 1.0 eV off, and the worst, one each of TiO₂ and ZnO, 2.5 eV. Three changes of channel on silica were 0.95 eV off, against 0.57. Six conduction edges by internal photoemission were from 0.4 eV too low to 1.4 eV too high. These figures are from before hydrogen was tethered to the anions in the melt. The channel's gap, which the barrier for electrons subtracts, is unchecked, as are the density, the permittivity and the bonds.", "properties": {}}, "caveats": ["The barriers rest on the dipoles of the film's faces, which the potential and the assumed amount of hydrogen set, and the standard errors leave that out. The potential feels no long-range field, and nothing keeps a film unpolarised. So a stack's barriers are for the film's middle, between faces whose own can differ by 2 eV. An insulator that is grown on a sheet may meet it quite differently, and its screening of the sheet's gap isn't included.", "A stack has a gap if r²SCAN gives it over 0.3 eV at its one k-point. The others are averaged in, and the mean is unsound if they are the majority.", "By our own rule, a cell is partly crystallised if its cations' strongest Bragg peak is over half a perfect crystal's. Glassy ones have 0.15 to 0.4 of it, and some lie between.", "The hybrid's gaps of these glasses can miss those of real films by about 2 eV either way. Silica's is 9.9 eV against a measured 8.9 (Afanas'ev and Stesmans, 2000).", "The quick quench leaves defects in some films, such as molecules of water, or silicon with under four anions."], "this_stack": {"electron_barrier_ev": 1.583, "hole_barrier_ev": 2.723, "r2scan_gap_at_one_k_point_ev": 2.296}, "mean_of_all_stacks": {"electron_barrier_ev": 1.352, "hole_barrier_ev": 2.952, "percent_with_a_gap": 100.0}, "partly_crystallised": false, "strongest_bragg_peak_of_the_cations": 0.269, "closest_pair_across_without_hydrogen": {"atoms": "Se–O", "angstrom": 3.12}, "hydrogens_on_no_anion": 0, "oxygens_with_two_or_more_hydrogens": 0, "quench_ps": 14.1, "structure_from_learned_potential": {"lattice_angstrom": [[11.424, 0.0, 0.0], [-5.712, 9.894, 0.0], [0.0, 0.0, 24.638]], "sites_fractional": [["W", 0.151, 0.6759, 0.0717], ["Se", 0.8194, 0.3442, 0.0043], ["Se", 0.8178, 0.3436, 0.1397], ["W", 0.3201, 0.0112, 0.0703], ["Se", 0.9852, 0.6753, 0.0036], ["Se", 0.985, 0.6779, 0.139], ["W", 0.1534, 0.1805, 0.0708], ["Se", 0.8173, 0.843, 0.0033], ["Se", 0.8194, 0.8429, 0.1389], ["W", 0.3184, 0.5103, 0.0721], ["Se", 0.9843, 0.1789, 0.0057], ["Se", 0.9851, 0.1764, 0.1387], ["W", 0.4848, 0.8427, 0.0716], ["Se", 0.1522, 0.5101, 0.0044], ["Se", 0.1523, 0.5112, 0.14], ["W", 0.4853, 0.3442, 0.0715], ["Se", 0.1518, 0.0113, 0.0031], ["Se", 0.1511, 0.0115, 0.135], ["W", 0.6521, 0.6766, 0.0717], ["Se", 0.3198, 0.3455, 0.0035], ["Se", 0.3185, 0.3436, 0.1395], ["W", 0.8181, 0.0087, 0.0715], ["Se", 0.485, 0.6763, 0.0044], ["Se", 0.4858, 0.6772, 0.1394], ["W", 0.6521, 0.178, 0.0715], ["Se", 0.3185, 0.8423, 0.0038], ["Se", 0.3174, 0.8443, 0.1387], ["W", 0.8188, 0.5103, 0.0719], ["Se", 0.4868, 0.1783, 0.0035], ["Se", 0.4844, 0.1768, 0.1385], ["W", 0.9832, 0.8416, 0.0702], ["Se", 0.6526, 0.5103, 0.0041], ["Se", 0.6519, 0.51, 0.1395], ["W", 0.9856, 0.3457, 0.0725], ["Se", 0.6516, 0.01, 0.0042], ["Se", 0.6525, 0.0103, 0.1382], ["O", 0.5657, 0.1026, 0.7239], ["O", 0.7601, 0.0531, 0.62], ["O", 0.1223, 0.1752, 0.7932], ["O", 0.8315, 0.3273, 0.3406], ["O", 0.9142, 0.1881, 0.4163], ["O", 0.4219, 0.0914, 0.5489], ["O", 0.6339, 0.752, 0.5909], ["Al", 0.0811, 0.7899, 0.5324], ["Hf", 0.5027, 0.2903, 0.5833], ["O", 0.9899, 0.5361, 0.8064], ["O", 0.7392, 0.0644, 0.2967], ["O", 0.894, 0.7148, 0.5054], ["O", 0.9085, 0.368, 0.5137], ["O", 0.6207, 0.2741, 0.2652], ["Hf", 0.2519, 0.1032, 0.5074], ["O", 0.048, 0.6198, 0.527], ["Hf", 0.619, 0.8799, 0.6406], ["Hf", 0.9071, 0.1142, 0.815], ["O", 0.648, 0.227, 0.6087], ["O", 0.3571, 0.1654, 0.7801], ["O", 0.816, 0.2184, 0.842], ["Hf", 0.9042, 0.8499, 0.7162], ["O", 0.8803, 0.9756, 0.4717], ["O", 0.9182, 0.7227, 0.3859], ["Hf", 0.253, 0.7128, 0.6454], ["O", 0.0619, 0.0374, 0.6931], ["O", 0.4079, 0.3104, 0.5089], ["O", 0.5612, 0.7344, 0.3207], ["O", 0.1684, 0.5669, 0.7248], ["Hf", 0.8687, 0.5511, 0.3468], ["Hf", 0.5375, 0.3077, 0.4448], ["Hf", 0.1306, 0.7124, 0.771], ["O", 0.085, 0.5379, 0.6299], ["Hf", 0.2525, 0.6177, 0.3492], ["Hf", 0.3063, 0.9014, 0.283], ["Hf", 0.5049, 0.7633, 0.4385], ["O", 0.8608, 0.9305, 0.7812], ["O", 0.6596, 0.9404, 0.4038], ["O", 0.4972, 0.0054, 0.2501], ["Hf", 0.7881, 0.2011, 0.57], ["O", 0.2946, 0.0707, 0.6861], ["Hf", 0.0559, 0.1063, 0.4122], ["Hf", 0.8416, 0.7961, 0.4417], ["O", 0.2534, 0.4249, 0.5519], ["O", 0.1905, 0.8313, 0.5993], ["O", 0.3964, 0.6392, 0.6577], ["Hf", 0.3735, 0.0137, 0.7476], ["Hf", 0.0212, 0.3698, 0.6806], ["O", 0.7238, 0.1069, 0.503], ["O", 0.9243, 0.8264, 0.6331], ["O", 0.1393, 0.4561, 0.4659], ["O", 0.9565, 0.2655, 0.7553], ["O", 0.374, 0.5779, 0.4025], ["O", 0.8533, 0.8719, 0.2742], ["O", 0.5639, 0.337, 0.6755], ["O", 0.1824, 0.3095, 0.3884], ["Hf", 0.3017, 0.4118, 0.4649], ["Hf", 0.9976, 0.8632, 0.3154], ["O", 0.5365, 0.4898, 0.5958], ["O", 0.4204, 0.3551, 0.3032], ["O", 0.0921, 0.9504, 0.5473], ["O", 0.6552, 0.6287, 0.7923], ["O", 0.3441, 0.7816, 0.4027], ["O", 0.5893, 0.2706, 0.3705], ["Hf", 0.3853, 0.9016, 0.5475], ["O", 0.6936, 0.9505, 0.8381], ["Al", 0.652, 0.2449, 0.6809], ["O", 0.9957, 0.1181, 0.8831], ["Hf", 0.1466, 0.9875, 0.6272], ["O", 0.2747, 0.8707, 0.8073], ["Hf", 0.4295, 0.584, 0.5743], ["O", 0.4601, 0.6055, 0.4963], ["Hf", 0.5011, 0.5497, 0.3485], ["O", 0.6747, 0.5216, 0.3313], ["O", 0.3126, 0.4997, 0.3094], ["O", 0.8953, 0.9288, 0.374], ["O", 0.4515, 0.8872, 0.624], ["Hf", 0.6399, 0.7892, 0.7858], ["O", 0.6858, 0.8346, 0.7071], ["O", 0.4302, 0.0131, 0.3453], ["Hf", 0.7455, 0.6544, 0.6133], ["O", 0.069, 0.2774, 0.2651], ["O", 0.1621, 0.2071, 0.4806], ["O", 0.2751, 0.7209, 0.2828], ["Hf", 0.6245, 0.1438, 0.3153], ["O", 0.4616, 0.416, 0.4146], ["Hf", 0.9608, 0.3811, 0.426], ["O", 0.2948, 0.6719, 0.5654], ["Hf", 0.2439, 0.2023, 0.7281], ["O", 0.2574, 0.8257, 0.707], ["O", 0.1229, 0.0916, 0.3334], ["O", 0.185, 0.3459, 0.6955], ["O", 0.8332, 0.4639, 0.4307], ["Al", 0.5693, 0.3517, 0.3113], ["Hf", 0.2169, 0.2893, 0.3111], ["Hf", 0.8444, 0.5124, 0.5134], ["O", 0.4122, 0.4161, 0.7397], ["O", 0.7378, 0.6301, 0.6924], ["Hf", 0.8519, 0.3547, 0.7876], ["O", 0.8016, 0.5299, 0.5902], ["O", 0.2355, 0.866, 0.4914], ["O", 0.9807, 0.3008, 0.603], ["O", 0.1311, 0.9844, 0.4359], ["Hf", 0.736, 0.9034, 0.3247], ["O", 0.4411, 0.6893, 0.7767], ["O", 0.0566, 0.5311, 0.368], ["O", 0.1588, 0.9375, 0.253], ["O", 0.6656, 0.3637, 0.7889], ["Hf", 0.2863, 0.9304, 0.4108], ["Hf", 0.106, 0.4794, 0.5506], ["Al", 0.781, 0.0478, 0.4518], ["O", 0.6449, 0.3546, 0.5152], ["O", 0.9502, 0.6738, 0.2878], ["O", 0.0047, 0.7724, 0.7476], ["O", 0.826, 0.3485, 0.7012], ["Hf", 0.3316, 0.5387, 0.7265], ["O", 0.278, 0.1704, 0.5942], ["O", 0.5003, 0.8677, 0.5006], ["O", 0.3906, 0.1185, 0.4437], ["Hf", 0.6084, 0.4746, 0.7392], ["O", 0.6517, 0.7005, 0.419], ["O", 0.1733, 0.8591, 0.3462], ["H", 0.8951, 0.3214, 0.3163], ["H", 0.1442, 0.9604, 0.2167], ["H", 0.985, 0.1945, 0.2595], ["H", 0.5446, 0.9961, 0.2195], ["H", 0.1558, 0.1561, 0.8261], ["H", 0.5836, 0.2832, 0.8008], ["H", 0.9701, 0.1394, 0.9173], ["H", 0.6442, 0.9871, 0.8561]]}, "structure_after_r2scan": {"lattice_angstrom": [[11.424, 0.0, 0.0], [-5.712, 9.894, 0.0], [0.0, 0.0, 24.638]], "sites_fractional": [["W", 0.1334, 0.7347, 0.0745], ["Se", 0.8008, 0.4027, 0.0058], ["Se", 0.8007, 0.402, 0.1421], ["W", 0.3018, 0.0688, 0.0742], ["Se", 0.9676, 0.7345, 0.0061], ["Se", 0.9664, 0.7347, 0.1422], ["W", 0.1346, 0.2367, 0.0737], ["Se", 0.8008, 0.9002, 0.0052], ["Se", 0.801, 0.9025, 0.1416], ["W", 0.3009, 0.5687, 0.0745], ["Se", 0.9687, 0.237, 0.0058], ["Se", 0.9665, 0.2349, 0.141], ["W", 0.4677, 0.9012, 0.0738], ["Se", 0.1346, 0.5692, 0.0064], ["Se", 0.1332, 0.5677, 0.1423], ["W", 0.4669, 0.4013, 0.0744], ["Se", 0.1347, 0.0685, 0.0064], ["Se", 0.1333, 0.0694, 0.1408], ["W", 0.6343, 0.7357, 0.074], ["Se", 0.3014, 0.4028, 0.0063], ["Se", 0.3004, 0.4017, 0.1424], ["W", 0.8025, 0.0679, 0.0726], ["Se", 0.4672, 0.7346, 0.0062], ["Se", 0.4682, 0.7354, 0.1422], ["W", 0.6344, 0.2367, 0.0737], ["Se", 0.3004, 0.9014, 0.0066], ["Se", 0.3014, 0.901, 0.1419], ["W", 0.8011, 0.5685, 0.0742], ["Se", 0.4669, 0.2352, 0.0062], ["Se", 0.4681, 0.2352, 0.1423], ["W", 0.9664, 0.9006, 0.0737], ["Se", 0.6338, 0.568, 0.0066], ["Se", 0.6341, 0.5688, 0.1421], ["W", 0.9669, 0.4024, 0.0738], ["Se", 0.6339, 0.0686, 0.0057], ["Se", 0.6382, 0.0703, 0.1396], ["O", 0.5717, 0.0842, 0.7217], ["O", 0.7865, 0.0341, 0.6203], ["O", 0.1299, 0.1601, 0.7929], ["O", 0.8338, 0.3102, 0.3408], ["O", 0.9146, 0.1683, 0.42], ["O", 0.4275, 0.0947, 0.5571], ["O", 0.6426, 0.738, 0.5877], ["Al", 0.1321, 0.7808, 0.5358], ["Hf", 0.5541, 0.3032, 0.579], ["O", 0.0036, 0.5157, 0.8044], ["O", 0.7407, 0.0474, 0.2983], ["O", 0.8166, 0.6569, 0.5115], ["O", 0.9199, 0.3526, 0.5152], ["O", 0.6233, 0.2595, 0.2656], ["Hf", 0.2505, 0.0935, 0.5125], ["O", 0.0454, 0.6092, 0.5275], ["Hf", 0.6373, 0.8647, 0.64], ["Hf", 0.9166, 0.0955, 0.8147], ["O", 0.6683, 0.2017, 0.6073], ["O", 0.359, 0.1472, 0.7756], ["O", 0.8254, 0.2008, 0.8416], ["Hf", 0.8979, 0.816, 0.7152], ["O", 0.876, 0.9519, 0.4736], ["O", 0.9146, 0.7008, 0.39], ["Hf", 0.2706, 0.6977, 0.645], ["O", 0.0604, 0.0069, 0.6956], ["O", 0.4183, 0.3007, 0.5114], ["O", 0.5552, 0.7195, 0.3192], ["O", 0.1845, 0.553, 0.723], ["Hf", 0.8677, 0.5314, 0.3477], ["Hf", 0.5298, 0.2891, 0.4431], ["Hf", 0.1387, 0.6946, 0.7687], ["O", 0.0938, 0.5311, 0.6295], ["Hf", 0.2585, 0.6095, 0.3452], ["Hf", 0.3024, 0.8931, 0.2815], ["Hf", 0.5021, 0.7495, 0.4375], ["O", 0.8701, 0.91, 0.7808], ["O", 0.6597, 0.9261, 0.4044], ["O", 0.4967, 0.9908, 0.2525], ["Hf", 0.8118, 0.183, 0.5712], ["O", 0.2975, 0.0535, 0.681], ["Hf", 0.0562, 0.088, 0.4133], ["Hf", 0.8302, 0.7704, 0.4435], ["O", 0.2601, 0.4106, 0.5513], ["O", 0.224, 0.8272, 0.5989], ["O", 0.4112, 0.6242, 0.6571], ["Hf", 0.3775, 0.9982, 0.7432], ["Hf", 0.0348, 0.3616, 0.682], ["O", 0.7261, 0.0877, 0.5064], ["O", 0.9273, 0.8062, 0.6301], ["O", 0.1493, 0.4521, 0.4668], ["O", 0.9649, 0.2477, 0.7548], ["O", 0.3731, 0.5638, 0.4008], ["O", 0.85, 0.851, 0.276], ["O", 0.5809, 0.3192, 0.6693], ["O", 0.1696, 0.2964, 0.3882], ["Hf", 0.3046, 0.4012, 0.4634], ["Hf", 0.9952, 0.8457, 0.3177], ["O", 0.5451, 0.4789, 0.5932], ["O", 0.4175, 0.3379, 0.303], ["O", 0.0915, 0.9067, 0.543], ["O", 0.687, 0.6215, 0.7834], ["O", 0.3479, 0.77, 0.401], ["O", 0.5911, 0.2579, 0.3704], ["Hf", 0.4203, 0.9158, 0.5505], ["O", 0.7036, 0.9356, 0.8372], ["Al", 0.6642, 0.2245, 0.679], ["O", 0.9969, 0.1034, 0.8857], ["Hf", 0.1381, 0.9604, 0.626], ["O", 0.2791, 0.8568, 0.8038], ["Hf", 0.4366, 0.5703, 0.5721], ["O", 0.4644, 0.5904, 0.4939], ["Hf", 0.4998, 0.5349, 0.3467], ["O", 0.6741, 0.5052, 0.3317], ["O", 0.3102, 0.4835, 0.3077], ["O", 0.895, 0.9107, 0.3758], ["O", 0.4727, 0.8757, 0.6245], ["Hf", 0.6523, 0.7713, 0.7873], ["O", 0.6896, 0.8167, 0.7087], ["O", 0.4273, 0.0044, 0.3453], ["Hf", 0.7557, 0.6411, 0.599], ["O", 0.0586, 0.2517, 0.2674], ["O", 0.1683, 0.1966, 0.4793], ["O", 0.2767, 0.7156, 0.2801], ["Hf", 0.6254, 0.1288, 0.3156], ["O", 0.4516, 0.3958, 0.4123], ["Hf", 0.9754, 0.3664, 0.4239], ["O", 0.3036, 0.6557, 0.5651], ["Hf", 0.2424, 0.179, 0.7243], ["O", 0.2621, 0.809, 0.7041], ["O", 0.1256, 0.0775, 0.3364], ["O", 0.1935, 0.3295, 0.6962], ["O", 0.8549, 0.4532, 0.4302], ["Al", 0.5674, 0.3361, 0.3104], ["Hf", 0.212, 0.274, 0.312], ["Hf", 0.846, 0.4913, 0.5109], ["O", 0.4284, 0.3998, 0.7331], ["O", 0.7405, 0.6118, 0.681], ["Hf", 0.8603, 0.3354, 0.7874], ["O", 0.7691, 0.4729, 0.587], ["O", 0.2709, 0.8555, 0.4921], ["O", 0.0027, 0.2934, 0.6046], ["O", 0.1378, 0.9703, 0.438], ["Hf", 0.7338, 0.8849, 0.3262], ["O", 0.453, 0.6623, 0.779], ["O", 0.0646, 0.5143, 0.365], ["O", 0.1511, 0.9261, 0.2529], ["O", 0.6775, 0.3499, 0.7826], ["Hf", 0.2902, 0.9199, 0.4106], ["Hf", 0.1156, 0.4664, 0.5515], ["Al", 0.7796, 0.028, 0.4538], ["O", 0.6551, 0.3249, 0.5058], ["O", 0.9512, 0.658, 0.2905], ["O", 0.0043, 0.7407, 0.7433], ["O", 0.8368, 0.3298, 0.6999], ["Hf", 0.3464, 0.5209, 0.7256], ["O", 0.2206, 0.1334, 0.5908], ["O", 0.513, 0.8527, 0.5026], ["O", 0.3942, 0.1014, 0.4481], ["Hf", 0.6234, 0.4612, 0.7306], ["O", 0.6477, 0.6852, 0.414], ["O", 0.1732, 0.8453, 0.3463], ["H", 0.8963, 0.305, 0.3155], ["H", 0.1354, 0.9613, 0.2197], ["H", 0.9709, 0.1714, 0.2638], ["H", 0.5405, 0.9802, 0.221], ["H", 0.168, 0.1433, 0.825], ["H", 0.594, 0.2754, 0.797], ["H", 0.9864, 0.1526, 0.9152], ["H", 0.6585, 0.9747, 0.8567]]}, "definitions": "The barrier for holes is the channel's valence edge less the insulator's, and that for electrons is the insulator's conduction edge less the channel's. By our own rule, the glass's valence edge passes over one filled level for every 20 anions, which in oxides usually puts it 0.2 to 0.7 eV under the highest, and with nitrogen can put it further. Its conduction edge passes over up to as many empty levels that are spread over fewer than ten atoms.", "run_times": ["r²SCAN and HSE06 on the channel in our DFT code, 2 runs (3 to 12 atoms): 24 to 45 s each on 16 vCPUs (AMD EPYC, Intel Xeon).", "melt, quench and vibrations of the glass with PET-MAD, 6 runs (103 atoms): 2,058 to 2,235 s each on 4 vCPUs (AMD EPYC).", "r²SCAN relaxation of the glass in our DFT code, 6 runs (103 atoms): 117 to 565 s each on 16 vCPUs (AMD EPYC, Intel Xeon).", "levels of the glass in our DFT code, once with HSE06 and twice with dielectric-dependent PBE0, 6 runs (103 atoms): 446 to 1,844 s each on 16 vCPUs (AMD EPYC, Intel Xeon).", "melt and quench of the film with PET-MAD, 16 runs (130 atoms): 1,021 to 3,167 s each on 4 vCPUs (AMD EPYC, Intel Xeon).", "relaxation of the sheet on the film with PET-MAD and D3, 16 runs (166 atoms): 396 to 770 s each on 4 vCPUs (AMD EPYC, Intel Xeon).", "r²SCAN+rVV10 relaxation of the stack in our DFT code, 16 runs (166 atoms): 118 to 363 s each on 16 vCPUs (AMD EPYC, Intel Xeon)."]}